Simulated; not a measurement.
{"material": "amorphous W₅₄P₂₂Ti₁₈Ta₆", "family": "amorphous metals", "design": {"base": "W", "second": "Ta", "second_percent": 6, "third": "Ti", "third_percent": 18, "fourth": "P", "fourth_percent": 22}, "nominal_atomic_percent": {"P": 22.0, "Ta": 6.0, "Ti": 18.0, "W": 54.0}, "method": "The learned potential PET-MAD-S 1.6 cooled 6 melts of about 100 atoms (starting temperature 2800 to 3300 K) at 31 to 36 K/ps, with its pressure corrected to DFT's, to 45% of their starting temperature, and then to 300 K in a few ps. r²SCAN then relaxed each glass's atoms and volume at 0 K. So fast a quench leaves more disorder than a real glass has, and the composition may really crystallise or unmix. VASP then calculated the cells in r²SCAN at one k-point, without spin. A cell counts as relaxed if no force is over 0.15 eV/Å. For the moduli, our DFT code relaxed the atoms of each cell further, to a tolerance of 0.01 eV/Å, in r²SCAN at one k-point, at VASP's volume and with spin treated as in VASP. In the cells that gave moduli, no atom moved by more than 0.04 Å. Our DFT code then relaxed the atoms again under each of six strains, at ±1%. A cell gives no moduli if an atom then moves by over 0.15 Å. The cells that stay elastic may be stiffer than the others. A standard error from two or three cells can be far too small. One k-point is coarse for a metal, so a finer mesh could move the moduli either way. The moduli are Voigt's averages, an upper bound. Neighbours are counted within the mean of their solid-angle shells (but within 0.4 Å of the sum of their covalent radii for a pair of B or P with B, Si, P or Ge), and their means are over the atoms. The mean bond length averages each kind of bond's median. The formation energy is from the elements' crystals and molecules, whose runs had their own cutoff and k-meshes, with no correction.", "check_against_measurements": {"summary": "Against measurements on amorphous metals, this method's mean error, and its root-mean-square error in a change, were: density 3% high and 9% (31 cases); Young's modulus 9% low and 17% (58 cases, and 2 with no value). Over amorphous materials of all sorts, they were 1% high and 2% for 50 bond lengths, and 1% high and 13% for 53 coordination numbers. No formation energy or thermal conductivity was compared. Magnetisations were compared almost only for alloys rich in Fe, Co and Ni. The spins start parallel, so a dilute alloy can keep a moment here and really be no ferromagnet, as Co₄₅Y₅₅ did, with 0.12 T. Moduli for which DFT relaxed the atoms under strain, as here, weren't compared with measurements. In those that were, a learned potential proposed how the atoms shift, which relaxes them less fully, and so gives stiffer values. So this record's method is probably further below measured moduli, on average, than that comparison shows.", "properties": {"density": {"bar": "missed, with an error in a change of 9%, against a bar of 5.5% and 80% for predicting no change", "least_change_taken_as_resolved": "10%"}, "Young's modulus": {"bar": "unchecked", "least_change_taken_as_resolved": "22%"}}}, "density_g_per_cm3": {"mean": 13.339, "standard_error": 0.026, "cells": 6}, "youngs_modulus_gpa": {"mean": 186.356, "standard_error": 3.272, "cells": 3}, "mean_coordination": {"mean": 12.007, "standard_error": 0.047, "cells": 6}, "mean_bond_length_angstrom": {"mean": 2.817, "standard_error": 0.003, "cells": 6}, "formation_energy_ev_per_atom": {"mean": -0.135, "standard_error": 0.007, "cells": 6}, "reuss_lower_bound_on_youngs_modulus_gpa": 180.961, "neighbours": {"P": {"Ta": {"number": 0.629, "median_distance_angstrom": 2.58}, "Ti": {"number": 2.538, "median_distance_angstrom": 2.54}, "W": {"number": 5.311, "median_distance_angstrom": 2.525}}, "Ta": {"P": {"number": 2.306, "median_distance_angstrom": 2.58}, "Ta": {"number": 0.667, "median_distance_angstrom": 3.117}, "Ti": {"number": 2.194, "median_distance_angstrom": 3.072}, "W": {"number": 8.417, "median_distance_angstrom": 2.952}}, "Ti": {"P": {"number": 3.102, "median_distance_angstrom": 2.54}, "Ta": {"number": 0.731, "median_distance_angstrom": 3.072}, "Ti": {"number": 1.981, "median_distance_angstrom": 3.108}, "W": {"number": 7.444, "median_distance_angstrom": 2.974}}, "W": {"P": {"number": 2.164, "median_distance_angstrom": 2.525}, "Ta": {"number": 0.935, "median_distance_angstrom": 2.952}, "Ti": {"number": 2.481, "median_distance_angstrom": 2.974}, "W": {"number": 7.265, "median_distance_angstrom": 2.898}}}, "notes_on_the_results": {"remarks": ["Cell 2 gave no elastic constants. An atom moved by over 0.15 Å under a strain of 1%, which doesn't count as elastic.", "Cell 3 gave no elastic constants. An atom moved by over 0.15 Å under a strain of 1%, which doesn't count as elastic.", "Cell 6 gave no elastic constants. An atom moved by over 0.15 Å under a strain of 1%, which doesn't count as elastic."]}, "run_times": ["tight r²SCAN relaxation in our DFT code, 6 runs (100 atoms): 25 to 108 s each on 16 vCPUs (AMD EPYC, Intel Xeon).", "r²SCAN relaxations in our DFT code at a strain of each sign, 24 runs (100 atoms): 48 to 218 s each on 16 vCPUs (AMD EPYC, Intel Xeon)."]}